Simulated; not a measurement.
{"formula": "Fr2RhO3", "space_group": "Cmcm", "property": "refractive index and optical absorption", "method": {"name": "r²SCAN+rVV10 by independent particles, moved to HSE06's gap, without excitons, local fields, phonons or spin–orbit coupling", "program": "dft", "known_error": "We have no test on magnets, and in our tests on 54 other crystals with direct gaps over 1.2 eV, it missed the refractive index measured below the gap by 3% on average."}, "notes": ["Spin–orbit coupling, which is left out, may change the gap and this spectrum.", "The onsets share the error of HSE06's gap. In our one test on a magnet of a 4d or 5d metal HSE06's gap was about 2 eV wider than the measured one, and in 44 magnetic insulators of 3d metals it missed by 0.7 eV on average.", "The remaining notes are on the crystal's structure and ground state.", "Nearly all the compounds of Fr from which the hull is built are copies of like elements' compounds, so a missing competing phase is likelier than usual.", "Without a U, the gap in r²SCAN+rVV10 of a compound with moments on an open d shell can be several times too narrow.", "The magnetic orders were compared without spin–orbit coupling, which is strong on Rh, and can change which is lowest.", "r²SCAN+rVV10 can choose the wrong magnetic order, or give one to a crystal that really has none."], "caution": "Some of these results are doubtful; see the notes after them.", "structure": {"cell": {"a": 6.753, "b": 12.026, "c": 8.282}, "sites": [["Fr", "4a", 0, 0, 0], ["Fr", "4c", 0, 0.3284, 0.25], ["Rh", "4c", 0, 0.6672, 0.25], ["O", "4c", 0, 0.8176, 0.25], ["O", "8g", 0.2366, 0.6059, 0.25]], "relaxed_in": "r²SCAN+rVV10", "starting_structure": "a guess, made by putting other elements into another crystal's structure, with its cell estimated from like compounds, by learned potentials and a fit to DFT's volumes"}, "values": {"refractive_index_at_long_wavelengths": 1.87, "electronic_permittivity": 3.52, "refractive_index_at_589_nm": 2.26, "refractive_index_at_589_nm_by_polarisation": {"along a": 3.01, "along b": 1.98, "along c": 1.78}, "birefringence_at_long_wavelengths": 0.296, "birefringence_at_589_nm": 1.231, "abbe_number": null, "onset_of_direct_absorption_at_1_per_μm_eV": 2.07, "onset_above_band_gap_eV": 0.05, "onset_of_direct_absorption_at_10_per_μm_eV": 2.09, "direct_absorption_at_589_nm_per_μm": 13, "efficiency_of_an_ideal_solar_cell_0.5_μm_thick_by_direct_absorption_percent": 10.2}, "ground_state": {"method": "r²SCAN+rVV10", "program": "dft", "energy_above_hull_meV_per_atom": 70, "magnetic_order": "antiferromagnetic", "kind_of_order_is_decided_in_this_method": false}, "notes_on_the_results": {"notes": ["Every transition is moved up by 1.41 eV, which makes the least direct gap 2.07 eV, as in HSE06. The band gap in HSE06 is 2.02 eV, and without phonons nothing is absorbed between the two.", "The transition across r²SCAN+rVV10's least direct gap, at Γ, is weak: its Kane energy 2|p|²/m is 0.01 eV, as a mean over polarisations (0.04 along a, 0.00 along b and 0.00 along c). No transition at that point up to 3.0 eV higher has a mean Kane energy of 1 eV. But absorption is strong just above that gap, so the transition across the least direct gap doesn't describe the edge.", "Some polarisation reaches 1 per μm at 2.07 eV, but from 2.20 to 2.38 eV none does, and only at 2.41 eV do they all. By axis, it is first reached at 2.07 eV along a, 2.08 eV along b and 2.38 eV along c. In between, the strongest absorption falls back to 0.00 per μm, at 2.28 eV.", "Up to 9 eV, the mean ε₂, smoothed by 0.1 eV, has 7 peaks, of which the lowest in energy and the most prominent are 0.96 at 2.1 eV, 3.7 at 4.9 eV, 5.5 at 6.7 eV and 2.8 at 8.0 eV.", "Light of 589 nm lies above the direct gap, so the index there is the real part of a complex one, which we haven't tested and which can change fast with the wavelength. The mean index doesn't rise from 656 nm to 486, where it is 2.00 and 1.88, so it has no Abbe number.", "The mean indices, the absorption, its onsets and the efficiency are from n and k averaged over the three principal polarisations, whose permittivities are the eigenvalues of the complex tensor. The electronic permittivity is the mean of those eigenvalues in the static limit, and so needn't be the mean index squared. At 589 nm the three polarisations have indices of 1.78, 1.98 and 3.01, and coefficients 4πk/λ of 0.59, 1.7 and 36 per μm. Where the polarisations differ much, a real film or powder can be far from their mean, depending on its grains' size and orientation.", "Sunlight (AM1.5G) offers 14.2 mA/cm² above the band gap of 2.02 eV, of which a film 500 nm thick on a mirror, with no reflection at its front, absorbs 6.6. With only the radiative loss of a perfect absorber with that gap, a film's efficiency would be 10.2%. That is as uncertain as the absorption near the edge.", "The shift exceeds the gap that it corrects, so the strength of the absorption near the edge is uncertain. Where that absorption is strong, the index is uncertain too, even at long wavelengths. In a magnet one shift for all transitions is crude, and those within an ion's own shell, which colour many such crystals, are missing.", "The remaining notes are on the crystal's structure and ground state.", "The crystal's relaxation began in space group P6_3/mmc with 12 atoms in the primitive cell, and didn't keep that symmetry.", "Against the structure on which the magnetic orders were first compared, the lowest one's relaxation strains the crystal by up to 1.8% and shifts atoms by up to 0.19 Å."]}, "run_times": {"this_property": ["HSE06 single point with band energies (12 atoms, 3×3×3 k-mesh, bands at 6 k-points, spin-polarised): 42 s on 32 vCPUs (Intel Xeon).", "r²SCAN+rVV10 single point with independent-particle optics, 2 runs (12 atoms, 144 k-points, spin-polarised): 99 s (1 k-point for the optics, 29 empty bands) and 13 min (70 empty bands, k·p interpolation between the k-points) on 16 vCPUs (Intel Xeon).", "Together these used 4.2 vCPU-hours."]}}